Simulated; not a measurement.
{"series": "Exchange of hydroxide, oxide or water for C₆H₁₃NO₄, to give M(IV) with 1 × bicinate, at a net charge of 0", "what_changes": "the element M", "about": "These values are gathered from the members' own records, and the series may have further members that aren't given here. A pair of members is compared in the methods that have both. The methods disagree on it if two put it in opposite orders, each by more than any stated margin, and it's otherwise too close to tell if one is within that margin. Signs are counted likewise. A percentage is null where the mean size is within the margin. Agreement between methods doesn't show that they're right.", "quantities": [{"quantity": "log₁₀ K of exchange, with 12 outer waters", "methods_and_checks": ["Single points in def2-TZVPD and SMD water, with any CCSD(T) in a local approximation (DLPNO) and near its basis limit, on B3LYP-D4's structures and vibrations of the lowest forms that a learned potential proposed, at 25 °C. Any CCSD(T) has ωB97M-V's outer waters. All methods share their arrangements, which scatter by about 6 kJ/mol a solute, so small differences between members may be chance. We found too few measured constants of this sort to check it. As a rough guide, this is the check of our binding constants. Against 553 binding constants that were measured, or follow from measured constants, ωB97M-V's values with 12 outer waters were 2.5 powers of ten off on average (50% of their mean size), with a mean error of +1.8."], "members": [{"member": "Ti", "note": "[Ti(OH)₄(H₂O)₂] + C₆H₁₃NO₄ ⇌ [Ti(C₆H₁₁NO₄)(OH)₂] + 4 H₂O.", "ωB97M-V": 11.9, "PBE0-D3(BJ)": 14.6, "r²SCAN-D4": 11.9}, {"member": "Zr", "note": "[Zr(OH)₄(H₂O)₂] + C₆H₁₃NO₄ ⇌ [Zr(C₆H₁₀NO₄)(OH)(H₂O)₂] + 3 H₂O.", "ωB97M-V": 9.2, "PBE0-D3(BJ)": 9.3, "r²SCAN-D4": 7.8}, {"member": "Hf", "note": "[Hf(OH)₄(H₂O)₂] + C₆H₁₃NO₄ ⇌ [Hf(C₆H₁₀NO₄)(OH)(H₂O)₂] + 3 H₂O.", "ωB97M-V": 7.9, "PBE0-D3(BJ)": 8.4, "r²SCAN-D4": 7.3}], "agreement": {"margin": 0.5, "all methods": {"on_each_member's_sign": {"agree": 3, "disagree": 0}, "on_each_pair's_order": {"agree": 2, "disagree": 0, "too_close_to_tell": 1}}, "PBE0-D3(BJ) against ωB97M-V": {"on_each_member's_sign": {"agree": 3, "disagree": 0}, "on_each_pair's_order": {"agree": 3, "disagree": 0}, "mean_difference": 1.1, "mean_absolute_difference_as_percent_of_the_mean_size": 11.4, "mean_absolute_difference_in_changes_between_members_as_percent_of_their_mean_size": 65.0}, "r²SCAN-D4 against ωB97M-V": {"on_each_member's_sign": {"agree": 3, "disagree": 0}, "on_each_pair's_order": {"agree": 2, "disagree": 0, "too_close_to_tell": 1}, "mean_difference": -0.667, "mean_absolute_difference_as_percent_of_the_mean_size": 6.9, "mean_absolute_difference_in_changes_between_members_as_percent_of_their_mean_size": 35.0}}}, {"quantity": "log₁₀ K of exchange, with no outer waters", "methods_and_checks": ["Single points in def2-TZVPD and SMD water, with any CCSD(T) in a local approximation (DLPNO) and near its basis limit, on B3LYP-D4's structures and vibrations of the lowest forms that a learned potential proposed, at 25 °C. Each species' form was chosen by ωB97M-V, allowing for outer waters, and so needn't be its lowest without them, or in another method. We found too few measured constants of this sort to check it. As a rough guide, this is the check of our binding constants. Against 553 binding constants that were measured, or follow from measured constants, ωB97M-V's values with no outer waters were 9.3 powers of ten off on average (185% of their mean size), with a mean error of +9.3."], "members": [{"member": "Ti", "note": "[Ti(OH)₄(H₂O)₂] + C₆H₁₃NO₄ ⇌ [Ti(C₆H₁₁NO₄)(OH)₂] + 4 H₂O.", "ωB97M-V": 13.7, "PBE0-D3(BJ)": 14.3, "r²SCAN-D4": 12.4, "LC-ωPBE-D3(BJ)": 16.0}, {"member": "Zr", "note": "[Zr(OH)₄(H₂O)₂] + C₆H₁₃NO₄ ⇌ [Zr(C₆H₁₀NO₄)(OH)(H₂O)₂] + 3 H₂O.", "ωB97M-V": 8.6, "PBE0-D3(BJ)": 8.3, "r²SCAN-D4": 7.0, "LC-ωPBE-D3(BJ)": 9.4}, {"member": "Hf", "note": "[Hf(OH)₄(H₂O)₂] + C₆H₁₃NO₄ ⇌ [Hf(C₆H₁₀NO₄)(OH)(H₂O)₂] + 3 H₂O.", "ωB97M-V": 8.7, "PBE0-D3(BJ)": 7.9, "r²SCAN-D4": 6.8, "LC-ωPBE-D3(BJ)": 9.3}], "agreement": {"margin": 0.5, "all methods": {"on_each_member's_sign": {"agree": 3, "disagree": 0}, "on_each_pair's_order": {"agree": 2, "disagree": 0, "too_close_to_tell": 1}}, "PBE0-D3(BJ) against ωB97M-V": {"on_each_member's_sign": {"agree": 3, "disagree": 0}, "on_each_pair's_order": {"agree": 2, "disagree": 0, "too_close_to_tell": 1}, "mean_difference": -0.167, "mean_absolute_difference_as_percent_of_the_mean_size": 5.5, "mean_absolute_difference_in_changes_between_members_as_percent_of_their_mean_size": 27.5}, "r²SCAN-D4 against ωB97M-V": {"on_each_member's_sign": {"agree": 3, "disagree": 0}, "on_each_pair's_order": {"agree": 2, "disagree": 0, "too_close_to_tell": 1}, "mean_difference": -1.6, "mean_absolute_difference_as_percent_of_the_mean_size": 15.5, "mean_absolute_difference_in_changes_between_members_as_percent_of_their_mean_size": 11.8}, "LC-ωPBE-D3(BJ) against ωB97M-V": {"on_each_member's_sign": {"agree": 3, "disagree": 0}, "on_each_pair's_order": {"agree": 2, "disagree": 0, "too_close_to_tell": 1}, "mean_difference": 1.23, "mean_absolute_difference_as_percent_of_the_mean_size": 11.9, "mean_absolute_difference_in_changes_between_members_as_percent_of_their_mean_size": 33.3}}}, {"quantity": "the product's shortest bond from the centre to that ligand, in Å", "methods_and_checks": ["B3LYP-D4 in C-PCM water, with no outer waters. Each species' form was chosen by ωB97M-V, allowing for outer waters, and so needn't be its lowest without them, or in another method."], "members": [{"member": "Ti", "note": "In [Ti(C₆H₁₁NO₄)(OH)₂].", "B3LYP-D4": 1.838}, {"member": "Zr", "note": "In [Zr(C₆H₁₀NO₄)(OH)(H₂O)₂].", "B3LYP-D4": 2.012}, {"member": "Hf", "note": "In [Hf(C₆H₁₀NO₄)(OH)(H₂O)₂].", "B3LYP-D4": 2.017}]}]}